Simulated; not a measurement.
{"formula": "Zr4FeIr", "space_group": "I422", "property": "plasma frequency and Fermi velocity", "method": {"name": "r²SCAN", "program": "The DFT code and BoltzTraP2 26.3.1", "known_error": "In our tests on 28 metals, its plasma frequencies missed the measured ones by 13% in the median and were mostly too high, most of all in the magnets Fe and FeSn, at 1.7 and 2.6 times the measured."}, "notes": ["BoltzTraP2 interpolated the bands from 1397 irreducible k-points. The sums over the Fermi surface are at 300 K, without spin–orbit coupling. The plasma frequency is Drude's, unscreened. All electrons are taken to have one mean free path λ, which isn't calculated. Correlations that make electrons heavier are left out.", "These are the figures of the magnetic order that is given, and can change much with that order.", "The remaining notes are on the crystal's structure and ground state.", "r²SCAN puts the magnetic metals Cr, Fe and Co too low in energy beside many of their compounds, so one that has been made can seem unstable, most of all where that element is among its competing phases.", "r²SCAN can give a metal moments that are too large, or that the real one lacks, and can choose the wrong order."], "values": {"plasma_frequency_eV": 2.28, "rms_fermi_velocity_1e5_m_per_s": 2.25, "resistivity_times_mean_free_path_1e-16_ohm_m2": 24.1, "lowest_plasma_frequency_eV": 2.25, "highest_plasma_frequency_eV": 2.34, "resistivity_times_mean_free_path_along_best_axis_1e-16_ohm_m2": 23.9, "resistivity_times_mean_free_path_along_worst_axis_1e-16_ohm_m2": 24.5}, "structure": {"cell": {"a": 6.419, "c": 5.771}, "sites": [["Zr", "8j", 0.1772, 0.6772, 0.25], ["Fe", "2a", 0, 0, 0], ["Ir", "2b", 0, 0, 0.5]], "relaxed_in": "r²SCAN", "starting_structure": "a calculated one, made by putting other elements into a structure from the Materials Project or the Crystallography Open Database and relaxing it with the learned potential PET-OMat"}, "ground_state": {"method": "r²SCAN", "program": "dft", "energy_above_hull_meV_per_atom": 75, "magnetic_order": "antiferromagnetic"}, "notes_on_the_results": {"notes": ["The plasma frequency is 2.25 eV in the ab plane and 2.34 along c, with a root mean square of 2.28. On their own k-mesh, these sums have 0.78 states per eV and atom at the Fermi level.", "The resistivity times λ is 23.9 × 10⁻¹⁶ Ω m² in the ab plane and 24.5 along c, with a harmonic mean of 24.1."]}, "run_times": {"this_property": ["r²SCAN single point with band energies, 12 runs (12 atoms, 360 k-points, spin-polarised): from 29 s (bands at 42 k-points) to 1.7 min (bands at 320 k-points) on 16 vCPUs, summing to 15 min.", "BoltzTraP2, band interpolation and Boltzmann transport, 5 runs (12 atoms, 22 bands): from 7 s (42 irreducible k-points) to 18 s (1,397 irreducible k-points) on 4 vCPUs (AMD EPYC), summing to 53 s.", "Together these used 3.9 vCPU-hours."]}}